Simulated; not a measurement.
{"formula": "K2MgWO2(PO4)2", "space_group": "P1", "property": "orbital make-up of the electronic states", "method": {"name": "r²SCAN, with Löwdin's projections of the states", "program": "our DFT code", "known_error": "In our tests on 61 crystals, our DFT code and VASP agreed within 0.05 eV on a centre and 1 point on a share nine times in ten, but another choice of orbitals often changes a share by 10 to 60% of itself, and typically moves a centre by 0.1 eV, or by 0.3 for an early metal's d and 0.7 for a metal's p."}, "notes": ["Our DFT code projects the states on free atoms' orbitals, made orthogonal by Löwdin's method, and our own script averages over energy, so counts and shares are approximate.", "A shell's centre is the mean energy of the middle 80% of its filled states, over all its element's atoms, and its marks are the means around their 10% and 90% points. Its count includes its share of the bonds, so a formally empty shell has one too.", "What a shell has below the lowest energy that is counted, as in the 2s bands of N, O and F, is left out, so its count can be short.", "Energies are from the valence-band top, and states are counted down to −12 eV, or −17 for K 3p. A shell may have gaps between its marks, so its centre is a mean and needn't be a level. Weight in a distant band can pull a mark far out, and the centre too.", "The shares of the highest filled and the lowest empty state are means over any states that are degenerate with them. Those within 0.3 eV can differ, since a flatter band nearby can outweigh that state.", "The rest of the states lies in shells that aren't named, such as most elements' outer s, or in no orbital, as between the atoms. Most metals' empty p shells aren't projected on, so their neighbours' counts and shares take in part of that weight.", "These states are calculated without spin–orbit coupling, which would split W 5d.", "The remaining notes are on the crystal's structure and ground state.", "In a wide-gap oxide of Ti, V, Nb, Ta, Mo or W, the gap in r²SCAN is typically 0 to 15% below the measured edge of absorption, by our tests."], "values": {"filled_shells": {"K 3p": {"electrons_per_atom": 6.0, "centre_eV": -11.2, "lower_mark_eV": -11.4, "upper_mark_eV": -11.0}, "W 5d": {"electrons_per_atom": 3.1, "centre_eV": -4.44, "lower_mark_eV": -7.1, "upper_mark_eV": -2.2}, "P 3p": {"electrons_per_atom": 1.1, "centre_eV": -4.77, "lower_mark_eV": -6.6, "upper_mark_eV": -2.2}, "O 2p": {"electrons_per_atom": 5.0, "centre_eV": -2.58, "lower_mark_eV": -6.0, "upper_mark_eV": -0.5}}, "shares_within_0.3_eV_of_the_valence_band_top_percent": {"O 2p": 98, "the rest": 2}, "shares_within_0.3_eV_of_the_conduction_band_bottom_percent": {"W 5d": 64, "O 2p": 28, "P 3p": 1, "the rest": 7}, "shares_of_the_highest_filled_state_percent": {"O 2p": 98, "the rest": 1}, "shares_of_the_lowest_empty_state_percent": {"W 5d": 64, "O 2p": 27, "P 3p": 1, "the rest": 8}}, "structure": {"cell": {"a": 9.152, "b": 9.182, "c": 10.764, "alpha": 90.35, "beta": 90.55, "gamma": 90.19}, "sites": [["K", "1a", 0, 0, 0], ["K", "1a", 0.014, 0.6138, 0.6359], ["K", "1a", 0.2738, 0.7441, 0.8988], ["K", "1a", 0.2711, 0.2755, 0.4077], ["K", "1a", 0.519, 0.4624, 0.157], ["K", "1a", 0.5288, 0.0147, 0.5202], ["K", "1a", 0.669, 0.2686, 0.8232], ["K", "1a", 0.8562, 0.7725, 0.2889], ["Mg", "1a", 0.1669, 0.1115, 0.7029], ["Mg", "1a", 0.3613, 0.6248, 0.4484], ["Mg", "1a", 0.6549, 0.8966, 0.9659], ["Mg", "1a", 0.8747, 0.3944, 0.1943], ["W", "1a", 0.1286, 0.3696, 0.9464], ["W", "1a", 0.3904, 0.8797, 0.2055], ["W", "1a", 0.6168, 0.664, 0.6978], ["W", "1a", 0.9031, 0.1649, 0.4617], ["P", "1a", 0.1748, 0.9285, 0.4483], ["P", "1a", 0.1835, 0.5855, 0.1874], ["P", "1a", 0.3384, 0.4277, 0.6953], ["P", "1a", 0.3494, 0.0902, 0.9611], ["P", "1a", 0.686, 0.4558, 0.4482], ["P", "1a", 0.6868, 0.0846, 0.2206], ["P", "1a", 0.8354, 0.5824, 0.9412], ["P", "1a", 0.8432, 0.9538, 0.7126], ["O", "1a", 0.0075, 0.9417, 0.7228], ["O", "1a", 0.0107, 0.98, 0.434], ["O", "1a", 0.0215, 0.5664, 0.2014], ["O", "1a", 0.0232, 0.303, 0.0688], ["O", "1a", 0.0346, 0.223, 0.571], ["O", "1a", 0.0656, 0.2487, 0.8307], ["O", "1a", 0.1771, 0.7646, 0.4584], ["O", "1a", 0.2189, 0.7534, 0.1693], ["O", "1a", 0.2402, 0.5156, 0.0642], ["O", "1a", 0.2477, 0.0088, 0.5557], ["O", "1a", 0.2502, 0.9833, 0.3275], ["O", "1a", 0.2512, 0.4788, 0.8108], ["O", "1a", 0.2664, 0.0252, 0.8514], ["O", "1a", 0.2744, 0.5025, 0.582], ["O", "1a", 0.2745, 0.5273, 0.2941], ["O", "1a", 0.2874, 0.0156, 0.0796], ["O", "1a", 0.3079, 0.2564, 0.9768], ["O", "1a", 0.3439, 0.2639, 0.6833], ["O", "1a", 0.4558, 0.7712, 0.3282], ["O", "1a", 0.4917, 0.7263, 0.5853], ["O", "1a", 0.4988, 0.8068, 0.0856], ["O", "1a", 0.4994, 0.4865, 0.7222], ["O", "1a", 0.5129, 0.0762, 0.9536], ["O", "1a", 0.5185, 0.0476, 0.2391], ["O", "1a", 0.5219, 0.4535, 0.4306], ["O", "1a", 0.5587, 0.7658, 0.8271], ["O", "1a", 0.704, 0.2431, 0.19], ["O", "1a", 0.7328, 0.5528, 0.5607], ["O", "1a", 0.7407, 0.2986, 0.4884], ["O", "1a", 0.7497, 0.981, 0.1246], ["O", "1a", 0.7529, 0.047, 0.3508], ["O", "1a", 0.7628, 0.5508, 0.8118], ["O", "1a", 0.766, 0.5025, 0.3323], ["O", "1a", 0.7731, 0.4798, 0.0371], ["O", "1a", 0.7718, -0.0004, 0.8332], ["O", "1a", 0.7781, 0.8013, 0.6688], ["O", "1a", 0.794, 0.0587, 0.6078], ["O", "1a", 0.8274, 0.7418, 0.9754], ["O", "1a", 0.9668, 0.2612, 0.333], ["O", "1a", 1.0009, 0.5387, 0.9156]], "relaxed_in": "r²SCAN", "starting_structure": "a measured one from the Crystallography Open Database"}, "ground_state": {"method": "r²SCAN", "program": "our DFT code", "energy_above_hull_meV_per_atom": 0, "magnetic_order": "none"}, "notes_on_the_results": {"notes": ["The highest energy at which K 3p holds most of the states is −10.99 eV, and the next band begins 2.30 eV above that."]}, "run_times": {"this_property": ["Our DFT code, r²SCAN single point with density of states (64 atoms, 3×3×3 k-mesh, 6×6×6 k-mesh for the density of states): 23 min on 16 vCPUs (Intel Xeon)."]}}